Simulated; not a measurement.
{"material": "Y(0001) on C-ended Ti₃AlC(001) (antiperovskite structure)", "family": "metal films on conducting carbides and nitrides", "design": {"metal": "Y(0001)", "substrate": "Ti3AlC(001):C"}, "interface": "Y(0001) on C-ended Ti₃AlC(001) (antiperovskite structure)", "metal_structure": "hcp", "model": "A clean film on a clean face, at 0 K. It is strained to a common cell with at least six of its atoms to a layer, and never to a smaller one or a multiple of that, even where the two lattices match, so it usually meets the face at many different sites. The work of adhesion is the work to part them, or twice the metal's surface energy if that is less. The contact angle follows from it by the Young–Dupré equation.", "method": "r²SCAN+rVV10 with PAW at 450 eV, in the DFT code. The learned potential PET-MAD searched for the face's reconstruction and the film's placing, and DFT relaxed the lowest that it found, with the ceramic's lower half held and the film's outer layers rigid. There is no dipole correction. Each material's crystal and surface energy, and an insulator's band edges, were calculated once beforehand, and aren't among this design's timed runs.", "check_against_measurements": {"summary": "The work of adhesion was compared with published wetting, mostly read at second hand (Samsonov 1980, Xiao 1996, Nicholas 1998, Frage 2002, and others). Nearly all is of liquid drops, whose works were divided by 0.78, the median ratio of the liquids' measured tensions to the calculated surface energies. Only six pairs on these crystals were scored, too few for a verdict. Changes between Ag, Cu, Co and Ni on TiN were 0.89 J/m² off, against 1.68 for predicting none. The one change of substrate was 2.7 J/m² off, against a single doubtful angle for Co on ZrN, so the least change is supported only for a change of metal. On TiN and TiC, Ag, Cu, Co and Sn came out 0.5 to 1.2 J/m² too high. Pairs that reacted in the laboratory or were disputed were left out, though some are allowed here, such as Co on TiC. The angle was not scored, and the height is unchecked. Those six are all on the rock salt structure. Two that were found later, Cu on Mo₂C and Ag on Ti₂SnC, were missed by 0.1 and 0.2 J/m². The second was calculated to wet fully, so its value is just twice silver's surface energy. The other structures are unchecked, as are films of Sb, Bi and compounds.", "properties": {"work of adhesion": {"bar": "missed, with an error in a change of 1.30 J/m² where at most 0.45 was allowed, on 4 independent changes where 8 were needed", "least_change_taken_as_resolved": "1.5 J/m²"}}}, "warnings": ["This face's ending names its highest atoms, or an ionic crystal's highest cation, which needn't make up its whole outer plane."], "work_of_adhesion_J_per_m2": 2.42, "work_to_part_J_per_m2": 2.72, "work_to_part_before_sides_relax_J_per_m2": 2.89, "work_to_part_by_PET_MAD_J_per_m2": 2.31, "given_back_as_sides_relax_J_per_m2": {"film": 0.11, "ceramic": 0.06}, "contact_angle_degrees": 0, "metal_surface_energy_J_per_m2": 1.21, "ceramic_surface_energy_mean_of_both_faces_J_per_m2": 2.25, "first_layer_above_highest_ceramic_atom_angstrom": 2.23, "first_layer_to_nearest_ceramic_atom": {"Y–Ti": {"least_angstrom": 2.87, "mean_angstrom": 3.06, "film_atoms": 12, "film_atoms_near_the_least": 11, "near_means_within_angstrom": 0.35}, "Y–Al": {"least_angstrom": 4.73, "mean_angstrom": 4.99, "film_atoms": 12, "film_atoms_near_the_least": 8, "near_means_within_angstrom": 0.35}, "Y–C": {"least_angstrom": 2.42, "mean_angstrom": 2.79, "film_atoms": 12, "film_atoms_near_the_least": 8, "near_means_within_angstrom": 0.35}}, "in_the_top_angstrom_of_a_cell_of_the_bare_face": "1 C and 2 Ti", "area_angstrom2": 138.5, "film_principal_strains": [0.0431, -0.0498], "angle_as_laid_between_film_shortest_in_plane_bond_and_face_shortest_repeat_degrees": 5.7, "k_mesh": [3, 2, 1], "crystals": ["Ti₃AlC is indexed in Pm-3m, with a = 4.160 Å, as DFT relaxed it. It started from the Materials Project's entry mp-3271, which PET-MAD relaxed first."], "structure_relaxed_by_PET_MAD": {"cell_angstrom": [[4.16, 8.321, 0.0], [-12.481, 8.321, 0.0], [0.0, 0.0, 28.446]], "elements": ["Ti", "Ti", "Ti", "Ti", "Ti", "Ti", "Ti", "Ti", "Al", "Al", "Al", "Al", "Al", "Al", "Al", "Al", "Ti", "Ti", "Ti", "Ti", "Ti", "Ti", "Ti", "Ti", "Ti", "Ti", "Ti", "Ti", "Ti", "Ti", "Ti", "Ti", "C", "C", "C", "C", "C", "C", "C", "C", "Ti", "Ti", "Ti", "Ti", "Ti", "Ti", "Ti", "Ti", "Al", "Al", "Al", "Al", "Al", "Al", "Al", "Al", "Ti", "Ti", "Ti", "Ti", "Ti", "Ti", "Ti", "Ti", "Ti", "Ti", "Ti", "Ti", "Ti", "Ti", "Ti", "Ti", "C", "C", "C", "C", "C", "C", "C", "C", "Y", "Y", "Y", "Y", "Y", "Y", "Y", "Y", "Y", "Y", "Y", "Y", "Y", "Y", "Y", "Y", "Y", "Y", "Y", "Y", "Y", "Y", "Y", "Y", "Y", "Y", "Y", "Y", "Y", "Y", "Y", "Y", "Y", "Y", "Y", "Y", "Y", "Y", "Y", "Y", "Y", "Y", "Y", "Y", "Y", "Y", "Y", "Y"], "positions_angstrom": [[-6.241, 10.401, 5.5], [-6.241, 14.561, 5.5], [-2.081, 6.24, 5.5], [-2.081, 10.401, 5.5], [-6.241, 6.24, 5.5], [-10.401, 10.401, 5.5], [2.08, 6.24, 5.5], [-2.081, 2.08, 5.5], [-8.321, 8.321, 5.611], [-8.321, 12.481, 5.611], [-4.16, 4.16, 5.611], [-4.16, 8.321, 5.611], [-4.16, 12.481, 5.611], [-0.0, 0.0, 5.611], [-0.0, 4.16, 5.611], [-0.0, 8.321, 5.611], [-6.241, 8.321, 7.549], [-6.241, 12.481, 7.549], [-2.08, 4.16, 7.549], [-2.08, 8.321, 7.549], [-6.241, 4.16, 7.549], [-10.401, 8.321, 7.549], [2.08, 4.16, 7.549], [2.08, 8.321, 7.549], [-8.321, 10.401, 7.549], [-8.321, 14.561, 7.549], [-4.16, 6.24, 7.549], [-4.16, 10.401, 7.549], [-8.321, 6.24, 7.549], [0.0, 2.08, 7.549], [0.0, 6.24, 7.549], [-0.0, 10.401, 7.549], [-6.241, 10.401, 7.549], [-6.241, 14.561, 7.549], [-2.08, 6.24, 7.549], [-2.08, 10.401, 7.549], [-6.241, 6.24, 7.549], [-10.401, 10.401, 7.549], [2.08, 6.24, 7.549], [-2.08, 2.08, 7.549], [-6.222, 10.364, 9.663], [-6.187, 14.549, 9.623], [-2.069, 6.31, 9.625], [-2.101, 10.402, 9.638], [-6.265, 6.277, 9.656], [-10.392, 10.36, 9.61], [2.045, 6.222, 9.62], [-2.091, 2.099, 9.625], [-8.305, 8.292, 9.67], [-8.315, 12.449, 9.616], [-4.175, 4.182, 9.636], [-4.172, 8.36, 9.691], [-4.16, 12.486, 9.669], [0.022, -0.005, 9.592], [-0.005, 4.174, 9.626], [-0.012, 8.338, 9.643], [-6.249, 8.317, 11.797], [-6.281, 12.486, 11.621], [-2.085, 4.221, 11.47], [-2.079, 8.374, 11.707], [-6.222, 4.174, 11.637], [-10.439, 8.29, 11.619], [2.083, 4.102, 11.508], [2.151, 8.314, 11.388], [-8.379, 10.315, 11.608], [-8.367, 14.526, 11.477], [-4.124, 6.294, 11.596], [-4.162, 10.487, 11.753], [-8.345, 6.19, 11.79], [-0.036, 2.09, 11.553], [0.021, 6.269, 11.669], [0.044, 10.41, 11.626], [-6.282, 10.416, 11.907], [-6.296, 14.555, 11.775], [-2.049, 6.284, 11.805], [-2.046, 10.438, 11.805], [-6.219, 6.238, 11.852], [-10.457, 10.364, 11.77], [2.079, 6.229, 11.889], [-2.072, 2.086, 11.931], [2.339, 11.503, 14.233], [1.315, 8.437, 14.182], [6.082, 13.598, 14.231], [-1.273, 14.048, 14.257], [-1.554, 10.48, 14.238], [2.378, 14.943, 14.239], [-3.984, 16.254, 14.458], [-4.266, 12.554, 14.451], [-0.385, 17.242, 14.436], [-6.614, 18.47, 14.174], [-6.937, 14.69, 14.143], [-3.171, 19.506, 14.255], [1.114, 13.693, 17.219], [0.81, 10.259, 17.195], [4.642, 15.123, 17.196], [-1.946, 15.837, 17.296], [-2.305, 12.348, 17.311], [1.576, 17.139, 17.261], [-5.046, 17.99, 17.287], [-5.362, 14.488, 17.271], [-1.514, 19.274, 17.299], [4.337, 11.733, 17.189], [-8.577, 16.592, 16.938], [-4.586, 21.406, 17.179], [2.209, 11.898, 20.104], [1.862, 8.431, 20.104], [5.676, 13.285, 20.104], [-0.911, 13.978, 20.104], [-1.258, 10.512, 20.104], [2.556, 15.365, 20.104], [-4.032, 16.059, 20.104], [-4.378, 12.592, 20.104], [-0.565, 17.446, 20.104], [-7.152, 18.139, 20.104], [-7.499, 14.672, 20.104], [-3.685, 19.526, 20.104], [1.284, 13.747, 22.946], [0.938, 10.28, 22.946], [4.751, 15.134, 22.946], [-1.836, 15.828, 22.946], [-2.183, 12.361, 22.946], [1.631, 17.214, 22.946], [-4.956, 17.908, 22.946], [-5.303, 14.441, 22.946], [-1.489, 19.295, 22.946], [4.405, 11.667, 22.946], [-8.423, 16.521, 22.946], [-4.61, 21.375, 22.946]]}, "structure_relaxed_by_DFT": {"cell_angstrom": [[4.16, 8.321, 0.0], [-12.481, 8.321, 0.0], [0.0, 0.0, 28.446]], "elements": ["Ti", "Ti", "Ti", "Ti", "Ti", "Ti", "Ti", "Ti", "Al", "Al", "Al", "Al", "Al", "Al", "Al", "Al", "Ti", "Ti", "Ti", "Ti", "Ti", "Ti", "Ti", "Ti", "Ti", "Ti", "Ti", "Ti", "Ti", "Ti", "Ti", "Ti", "C", "C", "C", "C", "C", "C", "C", "C", "Ti", "Ti", "Ti", "Ti", "Ti", "Ti", "Ti", "Ti", "Al", "Al", "Al", "Al", "Al", "Al", "Al", "Al", "Ti", "Ti", "Ti", "Ti", "Ti", "Ti", "Ti", "Ti", "Ti", "Ti", "Ti", "Ti", "Ti", "Ti", "Ti", "Ti", "C", "C", "C", "C", "C", "C", "C", "C", "Y", "Y", "Y", "Y", "Y", "Y", "Y", "Y", "Y", "Y", "Y", "Y", "Y", "Y", "Y", "Y", "Y", "Y", "Y", "Y", "Y", "Y", "Y", "Y", "Y", "Y", "Y", "Y", "Y", "Y", "Y", "Y", "Y", "Y", "Y", "Y", "Y", "Y", "Y", "Y", "Y", "Y", "Y", "Y", "Y", "Y", "Y", "Y"], "positions_angstrom": [[-6.241, 10.401, 5.5], [-6.241, 14.561, 5.5], [-2.081, 6.24, 5.5], [-2.081, 10.401, 5.5], [-6.241, 6.24, 5.5], [-10.401, 10.401, 5.5], [2.08, 6.24, 5.5], [-2.081, 2.08, 5.5], [-8.321, 8.321, 5.611], [-8.321, 12.481, 5.611], [-4.16, 4.16, 5.611], [-4.16, 8.321, 5.611], [-4.16, 12.481, 5.611], [-0.0, 0.0, 5.611], [-0.0, 4.16, 5.611], [-0.0, 8.321, 5.611], [-6.241, 8.321, 7.549], [-6.241, 12.481, 7.549], [-2.08, 4.16, 7.549], [-2.08, 8.321, 7.549], [-6.241, 4.16, 7.549], [-10.401, 8.321, 7.549], [2.08, 4.16, 7.549], [2.08, 8.321, 7.549], [-8.321, 10.401, 7.549], [-8.321, 14.561, 7.549], [-4.16, 6.24, 7.549], [-4.16, 10.401, 7.549], [-8.321, 6.24, 7.549], [0.0, 2.08, 7.549], [0.0, 6.24, 7.549], [0.0, 10.401, 7.549], [-6.241, 10.401, 7.549], [-6.241, 14.561, 7.549], [-2.08, 6.24, 7.549], [-2.08, 10.401, 7.549], [-6.241, 6.24, 7.549], [-10.401, 10.401, 7.549], [2.08, 6.24, 7.549], [-2.08, 2.08, 7.549], [-6.224, 10.389, 9.654], [-6.202, 14.557, 9.614], [-2.084, 6.293, 9.618], [-2.105, 10.403, 9.618], [-6.274, 6.246, 9.641], [-10.392, 10.365, 9.608], [2.066, 6.248, 9.618], [-2.081, 2.072, 9.621], [-8.307, 8.293, 9.629], [-8.313, 12.461, 9.577], [-4.174, 4.17, 9.582], [-4.176, 8.347, 9.634], [-4.166, 12.486, 9.63], [0.02, -0.005, 9.578], [-0.001, 4.167, 9.581], [-0.017, 8.327, 9.599], [-6.245, 8.327, 11.644], [-6.297, 12.472, 11.551], [-2.093, 4.198, 11.393], [-2.105, 8.354, 11.587], [-6.208, 4.167, 11.55], [-10.398, 8.296, 11.556], [2.092, 4.119, 11.424], [2.108, 8.318, 11.371], [-8.355, 10.358, 11.497], [-8.378, 14.536, 11.437], [-4.131, 6.262, 11.491], [-4.154, 10.491, 11.646], [-8.341, 6.173, 11.698], [-0.033, 2.094, 11.484], [0.01, 6.253, 11.544], [0.046, 10.407, 11.508], [-6.262, 10.403, 12.004], [-6.302, 14.554, 11.799], [-2.056, 6.271, 11.845], [-2.034, 10.42, 11.807], [-6.225, 6.24, 11.9], [-10.447, 10.366, 11.81], [2.063, 6.212, 11.907], [-2.075, 2.107, 11.925], [2.249, 11.651, 14.164], [1.704, 8.435, 14.212], [5.99, 13.494, 14.173], [-1.162, 14.04, 14.204], [-1.478, 10.453, 14.187], [2.45, 15.085, 14.222], [-3.921, 16.177, 14.363], [-4.29, 12.551, 14.361], [-0.482, 17.376, 14.325], [-6.696, 18.358, 14.171], [-6.977, 14.723, 14.144], [-3.297, 19.545, 14.231], [1.149, 13.683, 17.132], [0.842, 10.241, 17.086], [4.668, 15.116, 17.088], [-1.906, 15.834, 17.169], [-2.265, 12.343, 17.16], [1.56, 17.16, 17.145], [-5.01, 17.969, 17.158], [-5.337, 14.472, 17.189], [-1.521, 19.289, 17.192], [4.33, 11.694, 17.075], [-8.518, 16.556, 17.024], [-4.627, 21.415, 17.08], [2.26, 11.885, 19.987], [1.913, 8.418, 19.987], [5.727, 13.272, 19.987], [-0.86, 13.965, 19.987], [-1.207, 10.498, 19.987], [2.606, 15.352, 19.987], [-3.981, 16.045, 19.987], [-4.328, 12.578, 19.987], [-0.514, 17.432, 19.987], [-7.101, 18.125, 19.987], [-7.448, 14.658, 19.987], [-3.634, 19.512, 19.987], [1.335, 13.734, 22.829], [0.988, 10.267, 22.829], [4.802, 15.121, 22.829], [-1.785, 15.814, 22.829], [-2.132, 12.347, 22.829], [1.682, 17.201, 22.829], [-4.905, 17.894, 22.829], [-5.252, 14.427, 22.829], [-1.438, 19.281, 22.829], [4.456, 11.654, 22.829], [-8.372, 16.508, 22.829], [-4.559, 21.361, 22.829]]}, "work_of_adhesion_is_capped": "The calculated work to part is larger than the metal's own work of cohesion, so the work of adhesion is the latter. The work to part is the interface's, and a margin of under about 0.1 J/m² doesn't settle which would break first.", "run_times": ["search of a film's placings with PET-MAD (128 atoms): 95 s on 16 vCPUs (AMD EPYC).", "r²SCAN+rVV10 relaxation of a slab, 5 runs (48 to 128 atoms): 43 to 665 s each on 16 vCPUs (AMD EPYC, Intel Xeon)."]}